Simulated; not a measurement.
{"formula": "Ca2AgSn2", "space_group": "C2/m", "property": "plasma frequency and Fermi velocity", "method": {"name": "r²SCAN", "program": "The DFT code and BoltzTraP2 26.3.1", "known_error": "In our tests on 28 metals, its plasma frequencies missed the measured ones by 13% in the median and were mostly too high, most of all in the magnets Fe and FeSn, at 1.7 and 2.6 times the measured."}, "notes": ["BoltzTraP2 interpolated the bands from 614 irreducible k-points. The sums over the Fermi surface are at 300 K, without spin–orbit coupling. The plasma frequency is Drude's, unscreened. All electrons are taken to have one mean free path λ, which isn't calculated. Correlations that make electrons heavier are left out."], "values": {"plasma_frequency_eV": 3.17, "rms_fermi_velocity_1e5_m_per_s": 5.67, "resistivity_times_mean_free_path_1e-16_ohm_m2": 28.8, "lowest_plasma_frequency_eV": 2.56, "highest_plasma_frequency_eV": 3.83, "resistivity_times_mean_free_path_along_best_axis_1e-16_ohm_m2": 20.3, "resistivity_times_mean_free_path_along_worst_axis_1e-16_ohm_m2": 43.8}, "structure": {"cell": {"a": 11.369, "b": 4.74, "c": 11.274, "beta": 117.15}, "sites": [["Ca", "4i", 0.016, 0, 0.3334], ["Ca", "4i", 0.1821, 0, 0.1056], ["Ag", "4i", 0.2785, 0, 0.6554], ["Sn", "4i", 0.358, 0, 0.434], ["Sn", "4i", 0.475, 0, 0.1161]], "relaxed_in": "r²SCAN", "starting_structure": "a calculated one from the Alexandria database"}, "ground_state": {"method": "r²SCAN", "program": "dft", "energy_above_hull_meV_per_atom": 10, "magnetic_order": "none"}, "notes_on_the_results": {"notes": ["The plasma frequency is 3.83 eV along b, 2.99 along a and 2.56 normal to the ab plane, with a root mean square of 3.17. On their own k-mesh, these sums have 0.32 states per eV and atom at the Fermi level.", "The resistivity times λ is 20.3 × 10⁻¹⁶ Ω m² along b, 31.3 along a and 43.8 normal to the ab plane, with a harmonic mean of 28.8."]}, "run_times": {"this_property": ["r²SCAN single point with band energies, 5 runs (10 atoms, 196 k-points): from 16 s (bands at 82 k-points) to 51 s (bands at 614 k-points) on 16 vCPUs (AMD EPYC), summing to 2.3 min.", "BoltzTraP2, band interpolation and Boltzmann transport, 3 runs (10 atoms, 4 bands): from 3 s (82 irreducible k-points) to 5 s (614 irreducible k-points) on 4 vCPUs (AMD EPYC), summing to 12 s.", "Together these used 38 vCPU-minutes."]}}